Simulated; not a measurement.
{"formula": "Mg2Ir3Ga2", "space_group": "R-3m", "property": "relaxed structure and formation energy", "method": {"name": "r²SCAN", "program": "our DFT code", "known_error": "On alloys and other crystals with few anions or none in our tests, it missed measured formation enthalpies by 0.05 eV per atom and volumes by 1.5% on average. Its competing phases and elements may have used any of our builds. Put on one zero, their energies agreed within 0.13 meV per atom in nine of ten, but about one magnetic run in fifty ended in another state."}, "notes": ["A learned potential took the relaxation's first steps, and DFT finished it. No distortion of lower symmetry was looked for, except any that an order of spins or orbitals brings, so the crystal may be unstable against one.", "In our tests the cohesive energies of 22 transition metals missed by 0.4 eV per atom on average, and a compound carries its elements' errors in proportion.", "The states at the Fermi level are averaged over about 0.1 eV.", "A label such as Ir1 counts that element's sites, in the structure's order.", "The formation energy is relative to hcp Mg, fcc Ir and α-Ga.", "Our list of phases has no other structure of this formula, so none was compared."], "values": {"formation_energy_eV_per_atom": -0.431, "energy_above_hull_meV_per_atom": 98, "cohesive_energy_eV_per_atom": 4.78, "band_gap_eV": 0.0, "states_at_fermi_level_per_eV_per_atom": 0.42, "unenhanced_sommerfeld_coefficient_mJ_per_K2_per_mol_of_atoms": 0.98, "density_g_per_cm3": 11.47, "volume_Å3_per_atom": 15.82, "magnetic_order": "none", "formation_energy_with_spin_orbit_eV_per_atom": -0.412, "band_gap_with_spin_orbit_eV": 0.0, "states_at_fermi_level_with_spin_orbit_per_eV_per_atom": 0.49, "dimensions_of_bonding": 3, "is_polar": false, "nearest_neighbours_Å": {"Ir–Ga": 2.51, "Mg–Ir": 2.68}, "neighbours": {"Mg": "5 Ir (1 at 2.68, 1 at 2.72 and 3 at 2.79 Å), 3 Mg at 2.90 Å and 3 Ga at 2.92 Å", "Ir1": "2 Mg at 2.68 Å, 6 Ga at 2.76 Å and 6 Ir at 2.88 Å", "Ir2": "4 Ga (3 at 2.51 and 1 at 2.62 Å), 4 Mg (1 at 2.72 and 3 at 2.79 Å) and 3 Ir at 2.88 Å", "Ga": "7 Ir (3 at 2.51, 1 at 2.62 and 3 at 2.76 Å) and 3 Mg at 2.92 Å"}, "shortest_distances_of_other_pairs_Å": {"Ga–Ga": 3.42}, "lowest_mixture_of_other_formulas": [{"formula": "Mg2Ir2Ga", "space_group": "P4/mbm", "share_of_atoms": 0.556, "formation_energy_eV_per_atom": -0.523, "structure_is_from": "OQMD"}, {"formula": "MgIr4Ga3", "space_group": "R-3m", "share_of_atoms": 0.381, "formation_energy_eV_per_atom": -0.534, "structure_is_by_analogy": true}, {"formula": "MgIrGa2", "space_group": "P2_1/c", "share_of_atoms": 0.064, "formation_energy_eV_per_atom": -0.549, "structure_is_by_analogy": true}], "energy_above_that_mixture_meV_per_atom": 98}, "structure": {"cell": {"a": 4.322, "c": 20.533}, "sites": [["Mg", "6c", 0, 0, 0.1306], ["Ir", "3a", 0, 0, 0], ["Ir", "6c", 0, 0, 0.263], ["Ga", "6c", 0, 0, 0.3904]], "relaxed_in": "r²SCAN", "before_relaxation": {"source": "a calculated one from the Alexandria database", "space_group": "R-3m", "cell": {"a": 4.359, "c": 20.782}, "sites": [["Mg", "6c", 0, 0, 0.1309], ["Ir", "3a", 0, 0, 0], ["Ir", "6c", 0, 0, 0.2624], ["Ga", "6c", 0, 0, 0.3894]]}}, "notes_on_the_results": {"notes": ["The values with spin–orbit coupling rest on a further run, with no atom moved. All the others leave it out. In our tests on six compounds, our DFT code and VASP differed by 0.01 eV per atom on average in the coupling's effect on the formation energy. The coupling's change in the states at the Fermi level is only rough, above all near a band's edge, since its tetrahedra aren't corrected for the bands' curvature.", "The hull is built from a list of measured and predicted phases of these elements, in the same method. Most of those were relaxed by a learned potential and then loosely by DFT, which in a few left the potential's cell as it was. Where a further search of such a phase's structure and magnetic order ended lower and lowers the hull, that result counts.", "No lower state came from starting with parallel or opposed spins."]}, "run_times": {"relaxation_and_ground_state": ["The learned potential PET-MAD, first guess at the structure, which DFT may not use (7 atoms): 13 s on 4 vCPUs (AMD EPYC).", "Our DFT code, r²SCAN single point, 9 runs: from 7 s (7 atoms, 108 k-points, spin-polarised) to 22 s (14 atoms, 169 k-points, spin-polarised, light settings) on 4 vCPUs (AMD EPYC), summing to 97 s.", "Our DFT code, r²SCAN single point, 2 runs (14 atoms, spin-polarised, light settings): 10 s (160 k-points) and 13 s (196 k-points) on 16 vCPUs (AMD EPYC).", "Our DFT code, r²SCAN relaxation (7 atoms, 392 k-points, 5 steps): 14 s on 4 vCPUs (AMD EPYC).", "Our DFT code, r²SCAN single point with band energies (7 atoms, 500 k-points, bands at 213 k-points): 16 s on 4 vCPUs (AMD EPYC).", "Our DFT code, r²SCAN single point with density of states (7 atoms, 196 k-points, 1,568-point k-mesh for the density of states): 11 s on 4 vCPUs (AMD EPYC).", "Our DFT code, r²SCAN+SOC single point with density of states (7 atoms, 196 k-points, 1,568-point k-mesh for the density of states): 22 s on 16 vCPUs (AMD EPYC).", "Together these used 22 vCPU-minutes."]}}